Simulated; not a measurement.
{"formula": "Ba2SnO4", "space_group": "I4/mmm", "property": "core-level binding energy in X-ray photoemission", "of": {"line": "Ba 3d5/2"}, "method": {"name": "HSE06 without the valence electrons' spin–orbit coupling, with a core electron taken out of one atom in a supercell of 56 atoms, and the valence electrons relaxed (ΔSCF)", "program": "dft", "known_error": "In our tests without moments, this calculation in HSE06 put 15 measured lines of elements past Ti too low by 0.4 to 2.8 eV, and in our runs it put the 3d lines of Ba and Cs about 5 eV below estimates that add r²SCAN's shift to the metal's measured line, so only differences between one element's crystals should be set against measurements."}, "notes": ["The hole leaves the supercell charged. The DFT code adds 0.49 eV for its periodic images, with the electrons' permittivity of 4.0 to 4.1 that it gives in r²SCAN.", "Counted from the valence band's top, an energy tells as much of that top as of the atom's charge, and a spectrum that is counted from the Fermi level would lie higher.", "The energies are the calculation's own, with no measured line to set their scale. In the supercell, the DFT code's search for a lower state of the electrons was off. Satellites, vibrations and surfaces are left out.", "The remaining notes are on the crystal's structure and ground state.", "The gap in r²SCAN is typically 20 to 30% too narrow, by our tests."], "values": {"binding_energy_from_the_valence_band_top_eV": 773.17, "counted_from": "the valence band's top"}, "structure": {"cell": {"a": 4.158, "c": 13.315}, "sites": [["Ba", "4e", 0, 0, 0.3539], ["Sn", "2a", 0, 0, 0], ["O", "4c", 0, 0.5, 0], ["O", "4e", 0, 0, 0.1552]], "relaxed_in": "r²SCAN", "starting_structure": "a measured one from the Crystallography Open Database"}, "ground_state": {"method": "r²SCAN", "program": "dft", "energy_above_hull_meV_per_atom": 0, "magnetic_order": "none"}, "notes_on_the_results": {"notes": ["The same calculation in plain r²SCAN gives 776.77 eV. Part of that difference is the core's own, and alike in all of the element's crystals."]}, "run_times": {"this_property": ["HSE06 single point (7 atoms, 72 k-points): 9 s on 16 vCPUs (AMD EPYC).", "r²SCAN DFPT permittivity and Born charges with their ground state (7 atoms, 72 k-points, 72-point k-mesh for the density and further k-points of its own for the field's response): 16 s on 4 vCPUs (AMD EPYC).", "pydefect, image-charge correction: 2 s on 4 vCPUs (AMD EPYC).", "HSE06 ΔSCF core-level binding energy from a ground state and a spin-polarised core-hole run (56 atoms, 9 k-points): 18 min on 16 vCPUs (AMD EPYC).", "r²SCAN single point (7 atoms, 72 k-points): 5 s on 4 vCPUs (AMD EPYC).", "r²SCAN ΔSCF core-level binding energy from a ground state and a spin-polarised core-hole run (56 atoms, 9 k-points): 54 s on 16 vCPUs (AMD EPYC).", "Together these used 5.1 vCPU-hours."]}}